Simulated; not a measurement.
{"series": "cyclo[C(CH2CH2)CHCHCHCH]* → cyclo[C(CHCH2)CHCHCHCH]* + H*, on the clean faces of conductors", "what_changes": "the face", "about": "These values are gathered from the members' own records, and the series may have further members that aren't given here. A pair of members is compared in the methods that have both. The methods disagree on it if two put it in opposite orders, each by more than any stated margin, and it's otherwise too close to tell if one is within that margin. Signs are counted likewise. A percentage is null where the mean size is within the margin. Agreement between methods doesn't show that they're right.", "quantities": [{"quantity": "the reaction's energy, in eV", "methods_and_checks": ["Plane-wave PAW DFT. rev-vdW-DF2 made the structures and vibrations, from starts that learned potentials proposed, and r²SCAN+rVV10, optB88-vdW and RPBE are single points on those structures. optB88-vdW is close kin to rev-vdW-DF2, so their agreement shows little, and RPBE has no dispersion, so it binds large fragments too weakly. A star marks what is adsorbed. Each fragment is alone in its cell on a clean face, where a film that grows is crowded and rough. Energies are electronic, with no zero-point energy unless they say so. Against 9 binding energies of H, O and small molecules on Ru, Rh and Ir, derived from measurements, the mean absolute error was 0.33 eV (29% of the mean size) in rev-vdW-DF2, 0.49 (43%) in r²SCAN+rVV10, 0.33 (29%) in optB88-vdW and 0.29 (25%) in RPBE. In rev-vdW-DF2, all of them were too strong. RPBE's error is mostly that of NH₃ and two alkanes, which it binds too weakly or not at all. In rev-vdW-DF2, 7 differences between them of over 0.2 eV (0.61 on average) were 25% off, and 100% had the right sign. So rev-vdW-DF2 missed our pass mark (0.2 eV and 25%, with differences under 50% off and 85% right in sign). Trends between faces are barely tested. No measured case had a halogen, a precursor or a large ligand, or was on Mo or a compound."], "members": [{"member": "Mo(110)", "rev-vdW-DF2": -0.88, "r²SCAN+rVV10": -0.99, "optB88-vdW": -0.84, "RPBE": -0.8}, {"member": "Ru(10-11)", "rev-vdW-DF2": -0.75, "r²SCAN+rVV10": -0.83, "optB88-vdW": -0.72, "RPBE": -0.65}, {"member": "RuAl(110)", "rev-vdW-DF2": -0.67, "r²SCAN+rVV10": -0.78, "optB88-vdW": -0.59, "RPBE": -0.57}], "agreement": {"margin": 0.05, "all methods but RPBE": {"on_each_member's_sign": {"agree": 3, "disagree": 0}, "on_each_pair's_order": {"agree": 2, "disagree": 0, "too_close_to_tell": 1}}, "all methods": {"on_each_member's_sign": {"agree": 3, "disagree": 0}, "on_each_pair's_order": {"agree": 2, "disagree": 0, "too_close_to_tell": 1}}, "r²SCAN+rVV10 against rev-vdW-DF2": {"on_each_member's_sign": {"agree": 3, "disagree": 0}, "on_each_pair's_order": {"agree": 2, "disagree": 0, "too_close_to_tell": 1}, "mean_difference": -0.1, "mean_absolute_difference_as_percent_of_the_mean_size": 13.0, "mean_absolute_difference_in_changes_between_members_as_percent_of_their_mean_size": 14.3}, "optB88-vdW against rev-vdW-DF2": {"on_each_member's_sign": {"agree": 3, "disagree": 0}, "on_each_pair's_order": {"agree": 3, "disagree": 0}, "mean_difference": 0.05, "mean_absolute_difference_as_percent_of_the_mean_size": 6.5, "mean_absolute_difference_in_changes_between_members_as_percent_of_their_mean_size": 23.8}, "RPBE against rev-vdW-DF2": {"on_each_member's_sign": {"agree": 3, "disagree": 0}, "on_each_pair's_order": {"agree": 3, "disagree": 0}, "mean_difference": 0.0933, "mean_absolute_difference_as_percent_of_the_mean_size": 12.2, "mean_absolute_difference_in_changes_between_members_as_percent_of_their_mean_size": 9.5}}}, {"quantity": "the barrier, as the rise from the reactants to the highest of them, the top and the products, in eV", "methods_and_checks": ["Plane-wave PAW DFT. rev-vdW-DF2 made the structures and vibrations, from starts that learned potentials proposed, and r²SCAN+rVV10, optB88-vdW and RPBE are single points on those structures. optB88-vdW is close kin to rev-vdW-DF2, so their agreement shows little, and RPBE has no dispersion, so it binds large fragments too weakly. A star marks what is adsorbed. Each fragment is alone in its cell on a clean face, where a film that grows is crowded and rough. Energies are electronic, with no zero-point energy unless they say so. Against 15 barriers of small molecules on Ru, Rh, Ir and NiAl, derived from measurements (three are those of functionals that match molecular beams, one of them RPBE), the mean absolute error was 0.41 eV (46% of the mean size) in rev-vdW-DF2, 0.50 (55%) in r²SCAN+rVV10, 0.35 (39%) in optB88-vdW and 0.16 (18%) in RPBE. On average rev-vdW-DF2 put the 7 from the gas 0.56 eV (77%) too low, the 5 splittings on the surface 0.29 eV (31%) too low and the 3 recombinations 0.28 eV (22%) too high. In rev-vdW-DF2, 29 differences between them of over 0.2 eV (0.87 on average) were 58% off, and 86% had the right sign. So rev-vdW-DF2 missed our pass mark (0.2 eV and 25%, with differences under 50% off and 85% right in sign). RPBE met it. Trends between faces are barely tested. No measured case had a halogen, a precursor or a large ligand, or was on Mo or a silicide."], "members": [{"member": "Mo(110)", "rev-vdW-DF2": 0.16, "r²SCAN+rVV10": 0.11, "optB88-vdW": 0.26, "RPBE": 0.25}, {"member": "Ru(10-11)", "rev-vdW-DF2": 0.27, "r²SCAN+rVV10": 0.29, "optB88-vdW": 0.28, "RPBE": 0.27}, {"member": "RuAl(110)", "rev-vdW-DF2": 0.23, "r²SCAN+rVV10": 0.17, "optB88-vdW": 0.32, "RPBE": 0.31}], "agreement": {"margin": 0.05, "all methods but RPBE": {"on_each_member's_sign": {"agree": 3, "disagree": 0}, "on_each_pair's_order": {"agree": 1, "disagree": 0, "too_close_to_tell": 2}}, "all methods": {"on_each_member's_sign": {"agree": 3, "disagree": 0}, "on_each_pair's_order": {"agree": 1, "disagree": 0, "too_close_to_tell": 2}}, "r²SCAN+rVV10 against rev-vdW-DF2": {"on_each_member's_sign": {"agree": 3, "disagree": 0}, "on_each_pair's_order": {"agree": 2, "disagree": 0, "too_close_to_tell": 1}, "mean_difference": -0.03, "mean_absolute_difference_as_percent_of_the_mean_size": 19.7, "mean_absolute_difference_in_changes_between_members_as_percent_of_their_mean_size": 72.7}, "optB88-vdW against rev-vdW-DF2": {"on_each_member's_sign": {"agree": 3, "disagree": 0}, "on_each_pair's_order": {"agree": 1, "disagree": 0, "too_close_to_tell": 2}, "mean_difference": 0.0667, "mean_absolute_difference_as_percent_of_the_mean_size": 30.3, "mean_absolute_difference_in_changes_between_members_as_percent_of_their_mean_size": 81.8}, "RPBE against rev-vdW-DF2": {"on_each_member's_sign": {"agree": 3, "disagree": 0}, "on_each_pair's_order": {"agree": 1, "disagree": 0, "too_close_to_tell": 2}, "mean_difference": 0.0567, "mean_absolute_difference_as_percent_of_the_mean_size": 25.8, "mean_absolute_difference_in_changes_between_members_as_percent_of_their_mean_size": 81.8}}}]}